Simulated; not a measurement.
{"formula": "C16H12CoO6", "space_group": "P2_1/c", "property": "Bader charges", "method": {"name": "r²SCAN+rVV10, with Bader's analysis of the density", "program": "our DFT code", "known_error": "In our tests on over 100 crystals, our DFT code's and VASP's mean charges of an element differed by 0.01 e in the median, and by about 0.3 e at most, in perchlorates, where our DFT code's match a calculation with all the electrons."}, "notes": ["Sites are numbered by element in the order of the structure's list, and are given only where an element's atoms differ by 0.05 e or more.", "A Bader charge is not an oxidation state: in a salt it's usually smaller, and in an alloy it also counts how the atoms share the space.", "Our own script averages the atoms' charges, and gives any maximum of the density on a bond between two like atoms of a non-metal or metalloid to those atoms.", "The remaining notes are on the crystal's structure and ground state.", "Without a U, the gap in r²SCAN+rVV10 of a compound with moments on an open d shell can be several times too narrow.", "r²SCAN+rVV10 can choose the wrong magnetic order, or give one to a crystal that really has none."], "structure": {"cell": {"a": 11.844, "b": 6.478, "c": 8.604, "beta": 95.05}, "sites": [["Co", "2a", 0, 0, 0], ["H", "4e", 0.0817, 0.0641, 0.4666], ["H", "4e", 0.1815, 0.1552, 0.6188], ["H", "4e", 0.229, 0.0563, 0.4407], ["H", "4e", 0.3124, 0.6063, 0.7263], ["H", "4e", 0.3569, 0.2356, 0.0452], ["H", "4e", 0.4997, 0.6945, 0.8476], ["C", "4e", 0.1137, 0.7166, 0.2508], ["C", "4e", 0.1625, 0.1413, 0.493], ["C", "4e", 0.2267, 0.6419, 0.3215], ["C", "4e", 0.2421, 0.0395, 0.9103], ["C", "4e", 0.3229, 0.7577, 0.2993], ["C", "4e", 0.3488, 0.096, 0.9766], ["C", "4e", 0.4293, 0.7055, 0.3677], ["C", "4e", 0.4442, 0.5281, 0.4603], ["O", "4e", 0.0239, 0.6738, 0.3119], ["O", "4e", 0.1168, 0.6744, 0.6293], ["O", "4e", 0.1485, 0.1577, 0.9243]], "relaxed_in": "r²SCAN+rVV10", "starting_structure": "a measured one from the Crystallography Open Database"}, "values": {"mean_charges_e": {"Co": 1.45, "H": 0.06, "C": 0.32, "O": -1.23}, "charges_of_unlike_sites_e": {"C1": 1.74, "C2": 0.42, "C3": 0.0, "C4": 0.51, "C5": -0.03, "C6": -0.03, "C7": -0.03, "C8": 0.0, "O1": -1.25, "O2": -1.26, "O3": -1.17}, "mean_basin_volumes_Å3": {"Co": 9.2, "H": 6.2, "C": 9.6, "O": 13.5}}, "ground_state": {"method": "r²SCAN+rVV10", "program": "our DFT code", "energy_above_hull_meV_per_atom": 219, "magnetic_order": "antiferromagnetic", "kind_of_order_is_decided_in_this_method": false}, "notes_on_the_results": {"notes": ["The basins leave out 3% of the cell, where the density is under 0.001 electrons per bohr³."]}, "run_times": {"this_property": ["Our DFT code, r²SCAN+rVV10 single point with Bader charges, with its SCF unconverged (70 atoms, 60 k-points, spin-polarised): 8.4 min on 16 vCPUs (AMD EPYC).", "Our DFT code, r²SCAN+rVV10 single point with Bader charges (70 atoms, 60 k-points, spin-polarised): 8.0 min on 32 vCPUs (AMD EPYC).", "Together these used 6.5 vCPU-hours."]}}